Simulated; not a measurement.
{"property": "the formation energy of a kink in a step, from a kinked vicinal face", "crystal": "fcc Al", "terrace": "(111)", "step": "the A step (close-packed, with a square microfacet)", "kinked_faces": "(9 7 13)", "series": ["Kinks in the A step (close-packed, with a square microfacet) on Al(111), by the kinks' spacing", "Kinks every 2.5 periods in the A step (close-packed, with a square microfacet) between the (111) terraces of fcc crystals, by the crystal"], "method": "Plane-wave PAW DFT in VASP 6.6.1, in r²SCAN+rVV10, PBEsol, RPBE and LDA, with the dataset Al (made for PBE), a cutoff of 400 eV and 0.6 eV of first-order Methfessel–Paxton smearing, from which the energies are extrapolated to none. In rVV10, b is 11.95. PBEsol relaxed the atoms, keeping their symmetry, until no force passed 0.009 eV/Å, with rough real-space projectors and at least 36 k-points in the whole zone. Each method's energy is a single point on that structure, stretched to the method's own bulk lattice, on at least 105 k-points in PBEsol and as dense a mesh in the others. Each slab's energy includes a small correction for the truncation of its Ewald sum. The runs have no spin. There is no spin–orbit, zero-point or thermal term. No reconstruction was tried, though some real faces and edges have one.", "definitions": "At a kink a step moves sideways by one row of atoms. Its energy is that of a vicinal face with regularly kinked steps, less that of its terraces, from flat slabs, and less that of the same length of straight step, from a vicinal face with nearly the same terraces' width and thickness. It includes the kinks' interaction at this spacing. The distance between thermal kinks is an estimate for independent single kinks with no vibrational entropy: a × (1 + exp(ε/kT)/2), where a is the spacing of the edge's atoms and ε is the kink's energy. Each slab was cut from the bulk crystal with a centre of inversion, so that its two faces are alike, and no atom is held. Lengths are in Å, and atoms are listed from the outermost in. Neighbours are those within 3.41 Å as cut. An atom's move and the mean change in its distances to them are from the slab as cut.", "kink_energy_meV": {"r²SCAN+rVV10": 105, "PBEsol": 112, "RPBE": 91, "LDA": 107}, "changes_in_PBEsol's_kink_energy_in_numerical_checks": {"slabs about 18 Å thick in place of 24": "-8 meV (7%)", "a k-mesh about 1.25 times as coarse each way": "+4 meV (3%)"}, "mean_distance_between_thermal_kinks_nm": {"25 °C": {"r²SCAN+rVV10": 8.8, "PBEsol": 11.0, "RPBE": 5.1, "LDA": 9.3}, "200 °C": {"r²SCAN+rVV10": 2.2, "PBEsol": 2.5, "RPBE": 1.6, "LDA": 2.2}, "400 °C": {"r²SCAN+rVV10": 1.2, "PBEsol": 1.3, "RPBE": 0.96, "LDA": 1.2}}, "straight_step's_energy_at_this_thickness_meV_per_period": {"r²SCAN+rVV10": 260, "PBEsol": 238, "RPBE": 195, "LDA": 232}, "in_PBEsol": {"kinked_slabs": [{"kinks'_spacing_ang": 7.1, "terraces'_mean_width_ang": 9.5, "missing_neighbours_per_kink_beyond_the_straight_step's": 1.0, "fall_in_the_kink's_energy_by_relaxation_meV": 31, "face": "(9 7 13)", "atoms": {"Al": 100}, "thickness_in_the_terrace's_layers": 10.3, "cell_ang": [[7.513, 0.0, 0.0], [1.61, 9.28, 0.0], [0.0, 0.0, 35.0]], "upper_face's_atoms_that_lack_neighbours": ["Al at 3.55 7.32 28.88; 6 neighbours; moved by +0.07 -0.11 -0.12; bonds -2.5%", "Al at 6.18 6.48 28.70; 7 neighbours; moved by +0.01 -0.06 -0.07; bonds -1.4%", "Al at 1.36 5.66 28.51; 8 neighbours; moved by +0.01 +0.03 -0.03; bonds -0.3%", "Al at 4.06 4.68 28.24; 9 neighbours; moved by +0.03 -0.05 -0.06; bonds -0.9%", "Al at 6.71 3.83 28.05; 9 neighbours; moved by +0.00 +0.00 -0.02; bonds -0.5%", "Al at 1.87 2.98 27.84; 9 neighbours; moved by -0.01 +0.04 +0.01; bonds -0.3%", "Al at 4.56 2.04 27.61; 9 neighbours; moved by +0.00 +0.01 +0.00; bonds -0.5%", "Al at 7.24 1.17 27.41; 9 neighbours; moved by +0.00 +0.04 +0.04; bonds -0.3%", "Al at 2.41 0.27 27.31; 10 neighbours; moved by -0.01 +0.03 +0.17; bonds +1.0%", "Al at 6.71 8.65 27.03; 10 neighbours; moved by +0.00 +0.03 +0.13; bonds +0.7%", "Al at 1.84 7.77 26.72; 11 neighbours; moved by -0.03 +0.05 +0.04; bonds +0.2%"]}], "straight_slab": {"terraces'_width_ang": 9.0, "face": "(335)", "atoms": {"Al": 38}, "thickness_in_the_terrace's_layers": 10.4, "cell_ang": [[2.84, 0.0, 0.0], [1.42, 9.311, 0.0], [0.0, 0.0, 34.7]], "upper_face's_atoms_that_lack_neighbours": ["Al at 2.13 6.78 28.61; 7 neighbours; moved by +0.00 -0.04 -0.07; bonds -1.0%", "Al at 0.71 4.43 28.04; 9 neighbours; moved by +0.00 +0.00 -0.03; bonds -0.5%", "Al at 2.13 2.09 27.46; 9 neighbours; moved by +0.00 +0.03 +0.01; bonds -0.4%", "Al at 2.13 9.02 26.98; 10 neighbours; moved by +0.00 +0.04 +0.13; bonds +0.8%"]}}, "bulk_lattices_ang": {"r²SCAN+rVV10": {"a": 3.983}, "PBEsol": {"a": 4.016}, "RPBE": {"a": 4.061}, "LDA": {"a": 3.99}}, "run_times": ["r²SCAN+rVV10 fit of a bulk lattice, in VASP (1 atoms): 88 s on 16 vCPUs (AMD EPYC).", "PBEsol fit of a bulk lattice, in VASP (1 atoms): 15 s on 16 vCPUs (AMD EPYC).", "RPBE fit of a bulk lattice, in VASP (1 atoms): 16 s on 16 vCPUs (Intel Xeon).", "LDA fit of a bulk lattice, in VASP (1 atoms): 16 s on 16 vCPUs (AMD EPYC).", "PBEsol relaxation of a slab, in VASP, 3 runs (38 to 100 atoms): 320 to 1,313 s each on 32 vCPUs (AMD EPYC, Intel Xeon).", "r²SCAN+rVV10 single point of a slab, in VASP, 2 runs (38 to 100 atoms): 1,047 to 18,052 s each on 32 vCPUs (Intel Xeon).", "PBEsol relaxation of a slab, in VASP, 10 runs (3 to 28 atoms): 23 to 192 s each on 16 vCPUs (AMD EPYC, Intel Xeon).", "r²SCAN+rVV10 single point of a slab, in VASP, 9 runs (3 to 11 atoms): 67 to 371 s each on 16 vCPUs (AMD EPYC, Intel Xeon).", "PBEsol single point of a slab, in VASP, 5 runs (38 to 100 atoms): 409 to 4,560 s each on 32 vCPUs (AMD EPYC, Intel Xeon).", "PBEsol single point of a slab, in VASP, 10 runs (3 to 28 atoms): 31 to 516 s each on 16 vCPUs (AMD EPYC, Intel Xeon).", "RPBE single point of a slab, in VASP, 2 runs (38 to 100 atoms): 400 to 3,992 s each on 32 vCPUs (AMD EPYC, Intel Xeon).", "RPBE single point of a slab, in VASP, 9 runs (3 to 11 atoms): 23 to 166 s each on 16 vCPUs (AMD EPYC, Intel Xeon).", "LDA single point of a slab, in VASP, 2 runs (38 to 100 atoms): 452 to 4,661 s each on 32 vCPUs (AMD EPYC, Intel Xeon).", "LDA single point of a slab, in VASP, 9 runs (3 to 11 atoms): 11 to 164 s each on 16 vCPUs (AMD EPYC, Intel Xeon)."]}